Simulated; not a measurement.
{"formula": "BaSrMgWO6", "space_group": "F-43m", "property": "band gap", "method": {"name": "HSE06, without phonons or spin–orbit coupling, but for the values that name the coupling", "program": "dft"}, "notes": ["The change that spin–orbit coupling makes to the gap is from HSE06 made self-consistent with it."], "values": {"band_gap_eV": 4.33, "gap_type": "indirect", "valence_top_at": "Γ", "conduction_bottom_at": "X", "least_direct_gap_eV": 4.4, "least_direct_gap_at": "X", "band_gap_with_spin_orbit_eV": 4.32, "least_direct_gap_with_spin_orbit_eV": 4.39}, "structure": {"cell": {"a": 8.017}, "sites": [["Ba", "4a", 0, 0, 0], ["Sr", "4b", 0.5, 0.5, 0.5], ["Mg", "4c", 0.25, 0.25, 0.25], ["W", "4d", 0.75, 0.75, 0.75], ["O", "24g", 0.5101, 0.25, 0.25]], "relaxed_in": "r²SCAN", "starting_structure": "a calculated one from the Materials Project"}, "ground_state": {"method": "r²SCAN", "program": "dft", "energy_above_hull_meV_per_atom": 11, "band_gap_eV": 3.32, "band_gap_with_spin_orbit_eV": 3.29, "magnetic_order": "none"}, "notes_on_the_results": {"on_the_method": {"known_error": "In our tests on 35 oxides of early transition metals to which it gave over 4 eV, HSE06's gap was always wider than the measured one, mostly an edge of absorption, by 1.0 eV on average."}}, "run_times": {"this_property": ["HSE06 single point (10 atoms, 4×4×4 k-mesh): 14 s on 16 vCPUs (AMD EPYC).", "HSE06 single point with band energies (10 atoms, 3×3×3 k-mesh, bands at 1 k-point): 11 s on 16 vCPUs (AMD EPYC).", "HSE06+SOC single point with band energies (10 atoms, 3×3×3 k-mesh, bands at 1 k-point): 38 s on 16 vCPUs (AMD EPYC).", "Together these used 17 vCPU-minutes."]}}